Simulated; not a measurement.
{"formula": "YbBr3", "space_group": "C2/m", "property": "effective masses", "method": {"name": "r²SCAN+rVV10 without spin–orbit coupling or phonons, as the bare bands' conductivity masses, averaged over each edge's carriers at 300 K", "program": "The DFT code and BoltzTraP2 26.3.1"}, "notes": ["The layers lie in the ab plane.", "A carrier's mass is the harmonic mean over directions.", "The distance to the next band is the least at one k-point, among the states within 0.1 eV of the edge.", "Spin–orbit coupling on its heavy atoms can change the masses markedly.", "Spin–orbit coupling splits a degenerate valence top, and can make the holes' density-of-states mass lighter.", "The moments are held in their order, which a real crystal may have lost at 300 K. Another order, even of nearly the same energy, can halve or double a heavy mass.", "Coordinates of k are in the reciprocal axes of the conventional cell.", "The remaining notes are on the crystal's structure and ground state.", "r²SCAN binds trivalent Yb too weakly, by about 0.6 eV for each Yb atom beyond its usual error, and divalent YbCl₂ by 0.4, in our tests against measurement. It also puts Yb's filled 4f levels too high, which narrows the gap of a compound of divalent Yb or closes it.", "The ground state's two gaps alone don't show whether spin–orbit coupling has inverted the bands.", "Beside the open 4f shell of trivalent Ce, Eu or Yb, the gap in r²SCAN+rVV10 usually opens at the 4f levels, and was 4 to 8 times too narrow in our tests on five oxides.", "With spin–orbit coupling a gap in r²SCAN+rVV10 is usually too narrow, unless the bands are inverted, so it needn't be nearer the real one than the gap without.", "r²SCAN+rVV10 can choose the wrong magnetic order, or give one to a crystal that really has none."], "caution": "Some of these results are doubtful; see the notes after them.", "structure": {"cell": {"a": 7.006, "b": 12.118, "c": 6.613, "beta": 110.62}, "sites": [["Yb", "4g", 0, 0.1662, 0], ["Br", "4i", 0.2364, 0, 0.2511], ["Br", "8j", 0.247, 0.1715, 0.7543]], "relaxed_in": "r²SCAN+rVV10", "starting_structure": "a guess, made by putting other elements into another crystal's structure, and relaxing or resizing it with learned potentials"}, "values": {"electron_mass_mₑ": 10, "electron_masses_by_direction_mₑ": {"at 12° from the normal to the ab plane": 5.4, "along b": 17, "at 12° from a": 20}, "electron_mass_within_layers_mₑ": 18, "electron_density_of_states_mass_mₑ": 8.5, "effective_density_of_conduction_states_at_300_K_per_cm3": 6.2e+20, "conduction_bottom_at": "zone-boundary point k = (0, 0, 0.5)", "distance_to_the_next_conduction_band_of_its_spin_eV": 4.27, "hole_mass_mₑ": 2.1, "hole_masses_by_direction_mₑ": {"at 10° from a": 1.5, "along b": 1.9, "at 10° from the normal to the ab plane": 4.8}, "hole_mass_within_layers_mₑ": 1.7, "hole_density_of_states_mass_mₑ": 3.8, "effective_density_of_valence_states_at_300_K_per_cm3": 1.9e+20, "valence_top_at": "Γ", "distance_to_the_next_valence_band_of_its_spin_eV": 0.0}, "ground_state": {"method": "r²SCAN+rVV10", "program": "dft", "energy_above_hull_meV_per_atom": 0, "magnetic_order": "antiferromagnetic", "kind_of_order_is_decided_in_this_method": false}, "notes_on_the_results": {"notes": ["Two bands of one spin meet at the valence top, to within 5 meV.", "The gap of these bands, 0.27 eV, is well under HSE06's, 2.48, so their edges may be other states than the real ones, or have other shapes.", "The remaining notes are on the crystal's structure and ground state.", "The magnetic order is undecided, since the states that were compared may fill their orbitals differently."], "on_the_method": {"known_error": "We have no test on magnets or on bands as narrow as its electrons', whose masses depend strongly on the functional, and whose real carriers often hop as small polarons."}}, "run_times": {"this_property": ["r²SCAN+rVV10 single point with band energies, 6 runs (8 atoms, 135 k-points, spin-polarised): from 18 s (bands at 76 k-points) to 46 s (bands at 320 k-points) on 16 vCPUs, summing to 3.0 min.", "BoltzTraP2, band interpolation and Boltzmann transport (8 atoms, 12 bands, 510 irreducible k-points): 9 s on 4 vCPUs (Intel Xeon).", "Together these used 48 vCPU-minutes."]}}